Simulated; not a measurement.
{"material": "amorphous Si₆₇Al₃₃ oxide", "family": "silicate, aluminate and oxynitride glasses", "design": {"Al": 33, "Mg": 0, "Sr": 0, "La": 0, "Y": 0, "Sc": 0, "Ta": 0, "Ti": 0, "nitrogen": 0}, "nominal_atomic_percent": {"Si": 23.63, "Al": 11.64, "O": 64.73}, "method": "A learned potential (a NEP fitted to r²SCAN) cooled 16 melts of about 398 atoms from 3870 K at 7 K/ps in LAMMPS. Anions were kept from pairing in the melts, and any percentage of N in the name is of the anions. The densities and neighbours are the potential's, at 300 K, over the 16 that stayed amorphous. The mean coordination counts the anions around a cation, which lie within 2.4 Å of Al and 2.1 Å of Si. The neighbours are counted in the same way. The rest are means over small cells, which the potential quenched faster. r²SCAN in the DFT code relaxed the atoms without spin, in a cell whose volume the potential had set, and HSE06 was run on the result. A gap lies between a cell's highest filled and lowest empty levels at Γ, so tail and defect states count. The formation energy is from the elements' crystals and O₂ and N₂ molecules, with no correction. The quench is many orders of magnitude faster than any real melt's, and the glass has no hydrogen or pores, so a deposited film may be denser or lighter. This composition may crystallise or unmix when it is really melted.", "check_against_measurements": {"summary": "This method's density was compared with 56 measurements on bulk silicate, aluminate and oxynitride glasses, of which 23 were new after the potential's last refit. It was 4% low on average and 11% low at worst, in the only glass with Ta, and a change between two glasses was off by 3.7% (root mean square). Only one glass had Ti, and every one with nitrogen also had Mg, Sr, Sc, Y or La. The number density is the same quantity over the known mean mass, so it has the same errors. No deposited film was compared, and nor was any gap, formation energy or coordination number.", "properties": {"density": {"bar": "met", "least_change_taken_as_resolved": "8%"}, "number density": {"bar": "met", "least_change_taken_as_resolved": "8%"}}}, "density_g_per_cm3": {"mean": 2.356, "standard_error": 0.011}, "atoms_per_nm3": {"mean": 70.48, "standard_error": 0.324}, "mean_coordination": {"mean": 4.064, "standard_error": 0.007}, "formation_energy_ev_per_atom": {"mean": -2.947, "standard_error": 0.008}, "r2scan_gap_ev": {"mean": 4.861, "standard_error": 0.048}, "hse06_gap_ev": {"mean": 5.976, "standard_error": 0.05}, "each_glass_density_g_per_cm3": [2.392, 2.284, 2.328, 2.388, 2.35, 2.27, 2.309, 2.343, 2.376, 2.375, 2.393, 2.401, 2.424, 2.364, 2.373, 2.33], "neighbours": {"Al": {"O": {"number": 4.191, "distance_angstrom": 1.803}}, "Si": {"O": {"number": 4.001, "distance_angstrom": 1.628}}}, "small_cells": {"asked": 6, "relaxed": 6, "with_hse06": 6, "whose_relaxation_ended_early": 0, "with_crystalline_order": 0}, "run_times": ["a learned potential's quench at 7 K/ps in LAMMPS, 4 melts to a run, 4 runs (397 atoms): 6,862 to 6,905 s each on 4 vCPUs (AMD EPYC).", "a learned potential's quench of 6 small cells in LAMMPS (82 atoms): 236 s on 4 vCPUs (AMD EPYC).", "r²SCAN relaxation, 6 runs (77 to 82 atoms): 14 to 37 s each on 16 vCPUs (AMD EPYC, Intel Xeon).", "r²SCAN single point, 6 runs (77 to 82 atoms): 8 to 21 s each on 16 vCPUs (AMD EPYC, Intel Xeon).", "HSE06 single point, 6 runs (77 to 82 atoms): 16 to 22 s each on 16 vCPUs (AMD EPYC, Intel Xeon)."]}